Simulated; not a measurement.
{"formula": "MgZnSe2", "space_group": "I-42d", "property": "point defect", "of": {"defect": "Se on Zn's site"}, "method": {"name": "HSE06 supercell at one k-point, with the atoms held where r²SCAN+rVV10 left them after a search in PBEsol, and corrected for its size", "program": "VASP 6.6.1, with our DFT code for the band gap and the permittivities, and pydefect 0.10.1 for the correction", "known_error": "This sort of defect wasn't checked systematically, but donors' levels deeper than 0.1 eV were 0.3 eV from measured ones on average, and anion vacancies' 0.5 eV."}, "notes": ["Charges from +4 to −2 were calculated, in a supercell of 48 atoms whose images lie 10.8 Å apart. There, at one mean-value k-point, away from Γ, VASP relaxed 21 defect structures with PBEsol, and then, with r²SCAN+rVV10, the best at each charge that the defect held. A relaxation stops, often at its first step in the second functional, once it is predicted to gain under 4 meV more in the first or 8 meV in the second, and that gain is counted. One that runs out of steps may have up to 50 meV left. The size correction (after Kumagai and Oba) uses a static permittivity of 7.8 to 7.9 by axis.", "Only the nearest neighbours are listed, so longer bonds may be left out.", "The remaining notes are on the crystal's structure and ground state.", "The gap in r²SCAN+rVV10 is typically 20 to 30% too narrow, by our tests."], "caution": "Some of these results are doubtful; see the notes after them.", "values": {"host_band_gap_eV": 3.06, "stable_charges": [2, 1, 0, -2], "further_charges_may_be_stable": true, "transition_levels": [{"charges": "+2/+1", "above_valence_band_eV": 0.34, "below_conduction_band_eV": 2.72}, {"charges": "+1/0", "above_valence_band_eV": 0.73, "below_conduction_band_eV": 2.33}, {"charges": "0/-2", "above_valence_band_eV": 2.1, "below_conduction_band_eV": 0.96}]}, "structure": {"cell": {"a": 5.8, "c": 11.514}, "sites": [["Mg", "4a", 0, 0, 0], ["Zn", "4b", 0, 0, 0.5], ["Se", "8d", 0.2657, 0.25, 0.125]], "relaxed_in": "r²SCAN+rVV10", "starting_structure": "a calculated one from the Alexandria database"}, "ground_state": {"method": "r²SCAN+rVV10", "program": "our DFT code", "energy_above_hull_meV_per_atom": 25, "magnetic_order": "none"}, "notes_on_the_results": {"notes": ["VASP then ran HSE06 on five of the defect's structures and on the perfect cell, with the atoms held. Those are the states that were stable in r²SCAN or might become so, and the hybrid hasn't tested any other charge. The valence-band top is the perfect cell's highest level, moved by r²SCAN's step from its k-point to the true top, and the gap of 3.1 eV is HSE06's by our DFT code.", "As the Fermi level rises through the gap, the defect's charge goes from +2 to +1, then 0, then −2. (+2/+1) lies 0.34 eV above the valence-band top and 2.72 eV below the conduction-band bottom. (+1/0) lies 0.73 eV above the valence-band top and 2.33 eV below the conduction-band bottom. (0/−2) lies 2.10 eV above the valence-band top and 0.96 eV below the conduction-band bottom. It takes more than one electron at once, but there the charge −1 lies 0.05 eV higher, so near that a negative U isn't shown.", "Counting from the valence-band top, the study from r²SCAN+rVV10's energies, in the same gap, has (+2/+1) at 0.33 eV; (+1/0) at 0.77 eV; (0/−2) at 2.04 eV.", "At a charge of +2, it has 4 Se at 2.56 to 2.58 Å, where Zn had 4 Se at 2.45 Å. At a charge of +1, with one unpaired electron and 87% of the atoms' spin on two Se, it has 4 Se at 2.56 to 3.01 Å, where Zn had 4 Se at 2.45 Å, and lies 0.6 Å off the site. At a charge of 0, it has 3 Se at 2.55 to 2.59 Å, where Zn had 4 Se at 2.45 Å (of which 1 Se is now 3.37 Å away), and lies 0.9 Å off the site. At a charge of −2, it has 2 Se at 2.46 to 2.86 Å and 2 Mg at 2.62 to 2.67 Å, where Zn had 4 Se at 2.45 Å (of which 2 Se are now 3.57 Å away), and lies 1.6 Å off the site, and one Se atom has moved 1.2 Å away from the defect's site.", "HSE06 often makes so wide a gap too narrow, by a few tenths of an eV or, in the widest, by over 2 eV, so levels may lie further from one edge or both than is given, and one just inside the true gap may be missed.", "Another form of this crystal is 1 meV per atom lower, so this one may be unstable to a distortion that this supercell can't hold."]}, "run_times": {"this_property": ["Our DFT code, r²SCAN single point, 2 runs (8 atoms): 7 s (75 k-points) and 12 s (200 k-points) on 4 vCPUs (AMD EPYC).", "Our DFT code, r²SCAN single point with band energies, 3 runs (8 atoms): from 9 s (75 k-points, bands at 3 k-points) to 16 s (75 k-points, bands at 49 k-points) on 4 vCPUs (AMD EPYC), summing to 34 s.", "Our DFT code, HSE06 single point (8 atoms, 75 k-points): 32 s on 16 vCPUs (AMD EPYC).", "Our DFT code, r²SCAN DFPT Γ-point phonons, permittivity and Born charges with their ground state (8 atoms, 75 k-points, further k-points of its own for the field's response): 28 s on 16 vCPUs (AMD EPYC).", "pydefect, finite-size charge corrections, 25 runs: 2 to 4 s each on 4 vCPUs, summing to 70 s.", "Its runs, timed or not, include those on the perfect crystal, and the semilocal search for the defect's structures."]}}